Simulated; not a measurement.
{"formula": "CsPbPuI6", "space_group": "P312", "property": "relaxed structure and formation energy", "method": {"name": "r²SCAN+U (U = 1 eV on Pu)", "program": "dft", "known_error": "On 18 oxides and halides of Np and Pu in our tests, each left out of the fit of its elements' energies, it missed measured formation enthalpies by 0.04 eV per atom on average, but, partly against estimated enthalpies, it put some halides 0.05 to 0.27 too low."}, "notes": ["A learned potential took the relaxation's first steps, and DFT finished it. No distortion of lower symmetry was looked for, except any that an order of spins or orbitals brings, so the crystal may be unstable against one.", "The values with spin–orbit coupling rest on a further run, with no atom moved and the spins started along c. All the others leave it out. Without spin–orbit coupling, the formation energy of a compound of Pb or Bi is probably too low.", "The hull is built from a list of measured and predicted phases of these elements, in the same method. Most of those were relaxed by a learned potential and then loosely by DFT, which in a few left the potential's cell as it was.", "The energies of the metals with a U, and of O₂, F₂ and Cl₂, each have a shift that is fitted to measured formation enthalpies.", "The density takes Pu's mass number as 244.", "The formation energy is relative to bcc Cs, fcc Pb, Pu's fitted energy and solid I₂.", "Our list of phases has no other structure of this formula, so none was compared.", "The moments on plutonium are the spins alone, without the orbital moment, which opposes the spin and is usually as large or larger. The real moments on plutonium, and their order, may be quite different, or they may vanish. With five 5f electrons plutonium's real moment is about 1 μB at most, and with six it is zero, so a larger spin here doesn't mean a larger real moment.", "Plutonium has no stable isotope, so this crystal is radioactive.", "The formation energy isn't corrected for spin–orbit coupling.", "In our tests on NpO₂ and PuO₂, the gap in r²SCAN+U was 0.9 to 1.4 eV too narrow (against the measured gaps in McCleskey et al., J. Appl. Phys. 113, 013515, 2013).", "With spin–orbit coupling a gap in r²SCAN+U is usually too narrow, so it needn't be nearer the real one than the gap without.", "r²SCAN+U can choose the wrong magnetic order, or give one to a crystal that really has none."], "caution": "Some of these results are doubtful; see the notes after them.", "structure": {"cell": {"a": 8.205, "c": 8.458}, "sites": [["Cs", "1a", 0, 0, 0], ["Pb", "1d", "1/3", "2/3", 0.5], ["Pu", "1f", "2/3", "1/3", 0.5], ["I", "6l", 0.3761, 0.011, 0.7171]], "relaxed_in": "r²SCAN+U (U = 1 eV on Pu)", "before_relaxation": {"source": "a calculated one from the Alexandria database", "space_group": "P312", "cell": {"a": 8.224, "c": 8.503}, "sites": [["Cs", "1a", 0, 0, 0], ["Pb", "1d", "1/3", "2/3", 0.5], ["Pu", "1f", "2/3", "1/3", 0.5], ["I", "6l", 0.3821, 0.0135, 0.7188]]}}, "values": {"formation_energy_eV_per_atom": -1.32, "energy_above_hull_meV_per_atom": 14, "band_gap_eV": 1.79, "gap_is_direct": true, "least_direct_gap_eV": 1.79, "density_g_per_cm3": 4.53, "volume_Å3_per_atom": 54.8, "magnetic_order": "ferromagnetic", "kind_of_order_is_decided_in_this_method": false, "net_moment_μB_per_formula_unit": 5.0, "band_gap_with_spin_orbit_eV": 1.68, "dimensions_of_bonding": 3, "is_polar": false, "nearest_neighbours_Å": {"Pu–I": 3.12, "Pb–I": 3.24, "Cs–I": 3.87}, "neighbours": {"Cs": "6 I at 3.87 Å [CsI₆ octahedron, angles 86 to 96°]", "Pb": "6 I at 3.24 Å [PbI₆ octahedron, angles 82 to 97°]", "Pu": "6 I at 3.12 Å [PuI₆ octahedron, angles 86 to 97°]", "I": "1 Pu at 3.12 Å, 1 Pb at 3.24 Å and 1 Cs at 3.87 Å"}, "lowest_mixture_of_other_formulas": [{"formula": "CsPbI3", "space_group": "Pnma", "share_of_atoms": 0.556, "formation_energy_eV_per_atom": -1.209, "structure_is_from": "the Materials Project"}, {"formula": "PuI3", "space_group": "R-3", "share_of_atoms": 0.444, "formation_energy_eV_per_atom": -1.49, "structure_is_from": "Alexandria"}], "energy_above_that_mixture_meV_per_atom": 14}, "notes_on_the_results": {"notes": ["Through its 6 I, Pb shares edges with 3 Pu. Through its 6 I, Pu shares edges with 3 Pb. That count leaves out Cs.", "The magnetic order is undecided, since the lowest states are too close to rank with confidence. The spins lie 8.2 Å or more apart and hardly couple, so they would be paramagnetic at all but the lowest temperatures.", "An order of the f orbitals strains the crystal by up to 0.3% and shifts atoms by up to 0.03 Å, which is averaged out in the structure that is given.", "Occupations of the f shells' natural orbitals, out of 1 for each spin, with U = 1 eV on Pu: Pu, majority 1.00 × 4, 0.99, 0.08 × 2 and minority 0.04 × 2, 0.03, 0.01 × 3, 0.00. These 5f orbitals are found without spin–orbit coupling, which would mix them, so the real states are combinations of them.", "The electrons with a U may settle in several states, and this is the lowest that a search found in this cell. The orbitals with a U have less symmetry than the starting structure, and the atoms were free to follow.", "The band gap is direct, at a point near k = (0.23, 0.23, 0.23). Both edges of the gap belong to the majority spin. The conduction bands are as low at A, to within 0.01 eV. Here k is in the reciprocal axes of the conventional cell."]}, "run_times": {"relaxation_and_ground_state": ["The learned potential PET-OMat, first guess at the structure, which DFT may not use (9 atoms): 7 s on 4 vCPUs (AMD EPYC).", "r²SCAN+U single point, 14 runs (spin-polarised): from 26 s (9 atoms, 12 k-points, light settings) to 4.6 min (9 atoms, 3×3×3 k-mesh) on 4 vCPUs (Intel Xeon), summing to 25 min.", "r²SCAN+U single point, 2 runs (18 atoms, 12 k-points, spin-polarised, light settings): 34 to 37 s each on 16 vCPUs (Intel Xeon).", "r²SCAN+U search for the lowest filling of the orbitals, 3 runs (9 atoms, spin-polarised, light settings): from 47 s to 3.3 min (both of those: 6 k-points) on 4 vCPUs (Intel Xeon), summing to 6.4 min.", "r²SCAN+U relaxation (9 atoms, 3×3×3 k-mesh, spin-polarised, 10 steps): 19 min on 4 vCPUs (Intel Xeon).", "r²SCAN+U relaxation, 5 runs (spin-polarised): from 86 s (9 atoms, 3×3×3 k-mesh, 3 steps) to 10 min (9 atoms, 3×3×3 k-mesh, 10 steps) on 16 vCPUs, summing to 32 min.", "r²SCAN+U single point with band energies, 3 runs (9 atoms, spin-polarised): from 66 s (3×3×3 k-mesh, bands at 19 k-points) to 3.0 min (96 k-points, bands at 66 k-points) on 16 vCPUs (Intel Xeon), summing to 6.3 min.", "r²SCAN+U+SOC single point with band energies, 2 runs (9 atoms, 3×3×3 k-mesh): 4.9 min (bands at 19 k-points) and 24 min (with a search for the band edges over many further k-points) on 16 vCPUs (Intel Xeon).", "Together these used 22 vCPU-hours."]}}